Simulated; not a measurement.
{"film": "amorphous InGaZnO₄ (cooled at 3 K/ps)", "defect": "an oxygen vacancy", "method": "Plane-wave PAW DFT in VASP 6.6.1, with the potentials In_d, Ga_d_GW, Zn, O and H, at 450 eV, in a periodic amorphous cell of about 72 metal atoms, made self-consistent at the one k-point (¼, ¼, ¼). Each run begins with a rough one in PBEsol, which in a charged cell gives a BRMIX warning, as it starts from neutral atoms. Every run is a single point at a structure that r²SCAN relaxed in our DFT code, in a cell that a learned potential had quenched. A defect's structure is a minimum from a search about one site. It needn't be the lowest there, nor its charge the stable one. The cell has one defect for about 100 O, and a uniform background cancels any charge. Its O are matched to the perfect film's by the least movement, which also names any vacant site, and a distance from the defect is from the nearest of that site and its H. r²SCAN and LAK are meta-GGAs, and HSE06 is a screened hybrid. A hyperfine coupling, as ESR or ENDOR sees it, is between the cell's one unpaired electron and a nucleus, with the atoms at rest, scalar relativity and no spin–orbit coupling. It has an isotropic (Fermi contact) part and a dipolar one, and its principal values include both. The core's polarisation is included for O, and left out for the metals. The nuclear g-factors are 5.586 for ¹H, −0.758 for ¹⁷O, 1.231 for ¹¹⁵In, 1.344 for ⁶⁹Ga and 0.350 for ⁶⁷Zn, from PySCF's table. An atom's spin is that within its own sphere, so the atoms' spins add up to less than one, and H's small sphere holds only about 37% of a neutral H atom's. The spread is the share of the atoms over which the spin lies, by the participation ratio of their spins' sizes. The pattern's standard deviation is that in field of all the ESR lines together, resolved splittings included, from the couplings of all the cell's In, Ga and H, taken as those isotopes, over all directions, at a g of 2 and in a much greater field. It isn't one line's width, and where one nucleus gives most of it, ESR may see separate lines. In, Ga and Zn count as bonded to O within 2.65, 2.35 and 2.5 Å, and to H within 2.45, 2.2 and 2.25, and H to O within 1.3.", "film's_making": "The film is modelled by 8 cubic, periodic and stoichiometric cells of 168 atoms, with no surface and no hydrogen of their own. A learned potential cooled each from a melt, at 3 K/ps from 1,900 to 700 K, at no pressure. r²SCAN relaxed the cells to zero pressure, though a cube keeps a shear stress of about 1 GPa, and aged them: it put a vacancy (neutral, and +2) or a proton at each O, or a hydride beside each metal atom, relaxed, undid that and relaxed again, and kept any form that was over 0.04 eV lower with no O–O or metal–metal bond. A wider search can still find lower ones. A sputtered or ALD film isn't made so, and its structure may differ.", "known_errors": "Such a form is almost never the stable one, and many sites have none. Of about 2,100, 99% lay over the mean of the two neighbouring charges in HSE06, and a neutral H atom by 1.7 to 3.2 eV. In eight small radicals in r²SCAN, each element's largest principal values were on average within 3% of those of PySCF with all electrons. In another, whose spin lies in a p orbital of O, r²SCAN's isotropic part there was 50% too large, and HSE06's 4%. At a Zn with spin in its d shell, the core's term that is left out can exceed the isotropic coupling. In six defects' cells in r²SCAN, four k-points moved the largest isotropic coupling by at most 3%, though in three the gap closed, so a larger cell, which wasn't tried, might not hold the electron so. LAK's and HSE06's values are at r²SCAN's structure, and would differ at their own. No second code has repeated a film.", "lab_check": "Against the largest principal values at ten nuclei, of interstitial Zn in ZnSe, H in CaF₂, muonium in MgO and the radicals ZnH, GaO and InO, HSE06's median miss was 5%, with eight within 30%, which passes our bars of 15% and three quarters. r²SCAN's was 5%, and LAK's 6%. But the only Ga and In among them, in GaO and InO, were 46 and 68% too small in HSE06, 30 and 44% in r²SCAN, and 10 and 12% in LAK. We found no measured coupling of a vacancy, or in a film.", "series": "Hyperfine couplings: oxygen vacancies in amorphous InGaZnO₄ (cooled at 3 K/ps)", "cell": {"name": "cell 8, site 166", "atoms_with_no_defect": "In24 Ga24 Zn24 O96", "side_Å": 12.8, "film's_density_g/cm³": 5.88}, "charge": "+1", "metals_about_the_vacant_site_in_the_perfect_film": "In3", "atoms_within_4_Å_of_the_defect_or_described_below,_by_their_numbers_in_this_cell,_xyz_in_Å": "the vacant site: 0.00 0.00 0.00; In 12: -1.33 -1.27 -0.11; O 130: 1.06 1.90 0.44; In 8: -0.92 1.56 1.45; In 16: 1.66 0.86 -1.43; O 153: 0.37 -2.69 0.31; O 155: 0.00 0.40 -2.76; O 157: -2.50 0.18 1.47; Ga 37: 2.21 0.86 1.71; O 127: 1.92 -1.01 2.09; O 88: 0.61 1.09 2.87; O 90: -2.65 -0.31 -1.68; O 165: 3.14 0.44 0.09; O 72: -1.72 2.66 -0.32; O 146: -1.15 -2.40 -2.21; Ga 34: 1.98 -2.62 1.21; Ga 39: -1.38 -0.82 -3.18; Ga 27: 0.64 -0.66 3.48; O 163: 1.10 2.78 -2.30; O 113: 2.67 -0.55 -2.66; O 139: -0.98 -1.37 3.45; Ga 24: -0.59 3.44 -1.61; O 137: -2.32 -3.14 0.24; In 23: -3.13 1.77 -1.64; In 6: -0.60 -4.51 0.84", "about_this_form": ["In r²SCAN this form's highest filled level lies over the conduction edge or within 0.6 eV of it, so in a larger cell the band may take its electrons."], "electrons": "one more than O²⁻, OH⁻, H⁻ and H₂ need", "spin's_spread": {"r²SCAN": 0.05, "LAK": 0.045, "HSE06": 0.039}, "atom_with_the_most_spin_in_its_sphere": {"r²SCAN": "In 12", "LAK": "In 12", "HSE06": "In 12"}, "nuclei,_which_are_any_H_and_the_atoms_with_the_most_spin_or_contact_density": [{"nucleus": "¹¹⁵In of atom 12", "neighbours": "O at 2.15, 2.25, 2.26, 2.39 and 2.45 Å; nearest metal Ga at 3.10 Å", "from_the_defect_Å": 1.84, "in_the_perfect_film": "O at 1.99, 2.10, 2.22, 2.34, 2.39 and 2.52 Å; nearest metal Ga at 3.10 Å", "moved_from_there_Å": 0.18, "spin_in_s,_p_and_d": {"r²SCAN": "0.137 0.051 0.003", "LAK": "0.149 0.058 0.000", "HSE06": "0.164 0.051 0.005"}, "isotropic_coupling_MHz": {"r²SCAN": 4279, "LAK": 4376, "HSE06": 4698}, "principal_values_MHz": {"r²SCAN": [4223, 4224, 4388], "LAK": [4312, 4315, 4501], "HSE06": [4638, 4639, 4817]}}, {"nucleus": "¹⁷O of atom 157", "neighbours_(and_how_many_O_each_metal_has)": "Zn at 2.05 Å (5 O), In at 2.10 Å (5 O), Zn at 2.14 Å (6 O), In at 2.45 Å (5 O)", "from_the_defect_Å": 2.91, "in_the_perfect_film": "Zn at 2.03 Å (5 O), Zn at 2.10 Å (6 O), In at 2.18 Å (6 O), In at 2.39 Å (6 O)", "moved_from_there_Å": 0.04, "spin_in_s,_p_and_d": {"r²SCAN": "0.010 0.072 0.000", "LAK": "0.010 0.079 0.000", "HSE06": "0.011 0.075 0.000"}, "isotropic_coupling_MHz": {"r²SCAN": -90, "LAK": -93, "HSE06": -98}, "principal_values_MHz": {"r²SCAN": [-76, -76, -118], "LAK": [-79, -80, -120], "HSE06": [-82, -83, -129]}}, {"nucleus": "¹⁷O of atom 153", "neighbours_(and_how_many_O_each_metal_has)": "Ga at 1.85 Å (4 O), In at 2.13 Å (6 O), In at 2.25 Å (5 O)", "from_the_defect_Å": 2.73, "in_the_perfect_film": "Ga at 1.85 Å (4 O), In at 2.12 Å (6 O), Zn at 2.13 Å (4 O), In at 2.52 Å (6 O)", "moved_from_there_Å": 0.23, "spin_in_s,_p_and_d": {"r²SCAN": "0.009 0.049 0.000", "LAK": "0.009 0.056 0.000", "HSE06": "0.009 0.049 0.000"}, "isotropic_coupling_MHz": {"r²SCAN": -77, "LAK": -81, "HSE06": -82}, "principal_values_MHz": {"r²SCAN": [-68, -68, -96], "LAK": [-70, -71, -100], "HSE06": [-72, -72, -102]}}, {"nucleus": "¹¹⁵In of atom 8", "neighbours": "O at 2.08, 2.10, 2.13, 2.23 and 2.25 Å; nearest metal Ga at 3.21 Å", "from_the_defect_Å": 2.32, "in_the_perfect_film": "O at 2.14, 2.15, 2.15, 2.18, 2.25 and 2.29 Å; nearest metal Ga at 3.10 Å", "moved_from_there_Å": 0.19, "spin_in_s,_p_and_d": {"r²SCAN": "0.010 0.004 0.004", "LAK": "0.009 0.003 0.004", "HSE06": "0.012 0.005 0.004"}, "isotropic_coupling_MHz": {"r²SCAN": 312, "LAK": 245, "HSE06": 334}, "principal_values_MHz": {"r²SCAN": [302, 304, 331], "LAK": [233, 237, 267], "HSE06": [322, 325, 355]}}, {"nucleus": "¹¹⁵In of atom 16", "neighbours": "O at 2.13, 2.16, 2.18, 2.18 and 2.22 Å; nearest metal Ga at 3.10 Å", "from_the_defect_Å": 2.36, "in_the_perfect_film": "O at 2.09, 2.18, 2.22, 2.25, 2.25 and 2.29 Å; nearest metal Ga at 3.10 Å", "moved_from_there_Å": 0.26, "spin_in_s,_p_and_d": {"r²SCAN": "0.008 0.004 0.002", "LAK": "0.006 0.003 0.002", "HSE06": "0.008 0.004 0.002"}, "isotropic_coupling_MHz": {"r²SCAN": 239, "LAK": 186, "HSE06": 211}, "principal_values_MHz": {"r²SCAN": [233, 233, 251], "LAK": [180, 180, 199], "HSE06": [204, 204, 224]}}, {"nucleus": "¹¹⁵In of atom 6", "neighbours": "O at 2.09, 2.13, 2.24, 2.26, 2.27 and 2.29 Å; nearest metal Ga at 3.07 Å", "from_the_defect_Å": 4.62, "in_the_perfect_film": "O at 2.10, 2.12, 2.23, 2.26, 2.27 and 2.31 Å; nearest metal Ga at 3.10 Å", "moved_from_there_Å": 0.11, "spin_in_s,_p_and_d": {"r²SCAN": "0.005 0.001 0.000", "LAK": "0.004 0.001 0.000", "HSE06": "0.005 0.001 0.000"}, "isotropic_coupling_MHz": {"r²SCAN": 143, "LAK": 119, "HSE06": 130}, "principal_values_MHz": {"r²SCAN": [141, 141, 146], "LAK": [117, 117, 123], "HSE06": [128, 128, 133]}}], "ESR_pattern's_standard_deviation_mT": {"whole": {"r²SCAN": 441.5, "LAK": 450.5, "HSE06": 484.2}, "without_the_nucleus_that_adds_most": {"r²SCAN": 45.8, "LAK": 35.8, "HSE06": 44.4}}, "run_times": ["r²SCAN single point with spin, and hyperfine couplings, in VASP (167 atoms): 2,098 s on 16 vCPUs (AMD EPYC).", "LAK single point with spin, and hyperfine couplings, in VASP (167 atoms): 2,940 s on 16 vCPUs (AMD EPYC).", "HSE06 single point with spin, and hyperfine couplings, in VASP (167 atoms): 4,347 s on 32 vCPUs (AMD EPYC)."]}